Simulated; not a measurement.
{"formula": "K3ScSb2O6", "space_group": "P-3m1", "property": "spin–orbit splittings at the band edges", "method": {"name": "r²SCAN with spin–orbit coupling", "program": "dft", "known_error": "In our tests on 11 semiconductors with no atom heavier than tellurium, r²SCAN's split-off energies were typically 5% under the measured ones (in Carrier and Wei, arXiv:cond-mat/0403409), while its gaps are usually too narrow, and its spin splittings have had only one test against measurement (Sakano et al., arXiv:1205.3005)."}, "notes": ["The bands, and so the gap, were made self-consistent with spin–orbit coupling, with no atom moved.", "The crystal has an inversion, which with time reversal keeps every level twofold, so no band's spins are split.", "The remaining notes are on the crystal's structure and ground state.", "The gap in r²SCAN is typically 20 to 30% too narrow, by our tests."], "values": {"r²SCAN_gap_without_the_coupling_eV": 3.04, "r²SCAN_gap_with_the_coupling_eV": 3.04, "valence_top_at": "Γ", "conduction_bottom_at": "K", "valence_spin_splitting_meV": 0, "valence_spin_splitting_coefficient_α_eV_Å": 0, "conduction_spin_splitting_meV": 0, "conduction_spin_splitting_coefficient_α_eV_Å": 0}, "structure": {"cell": {"a": 5.884, "c": 7.002}, "sites": [["K", "1a", 0, 0, 0], ["K", "2d", "1/3", "2/3", 0.3512], ["Sc", "1b", 0, 0, 0.5], ["Sb", "2d", "1/3", "2/3", 0.8139], ["O", "6i", 0.1675, 0.8325, 0.6805]], "relaxed_in": "r²SCAN", "starting_structure": "a calculated one from the Alexandria database"}, "ground_state": {"method": "r²SCAN", "program": "dft", "energy_above_hull_meV_per_atom": 0, "magnetic_order": "none"}, "notes_on_the_results": {"notes": ["Without the coupling, neither edge is a threefold level that lies clear of the other bands, so no split-off energy is given."]}, "run_times": {"this_property": ["r²SCAN+SOC single point with band energies (12 atoms, 4×4×4 k-mesh, with a search for the band edges over many further k-points): 12 s on 16 vCPUs (Intel Xeon)."]}}